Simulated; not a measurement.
{"step": "SiH2I2* → SiH2I* + I*", "covered_by": "Si*, 18 in the cell, or 15.6 a nm²", "face": "NiSi₂(111)", "about": "Part of a network of reactions for the thermal atomic layer deposition of NiSi2 on itself. The slab was cut from the crystal at rev-vdW-DF2's lattice (a = 5.437 Å), and is 10.9 Å thick, with its lowest 50% of atoms held and Si outermost. In rev-vdW-DF2 it had the lowest surface energy of 18 endings of 9 low-index faces that aren't polar, each in its smallest cell, at chemical potentials midway between those of the film's equilibria with its two neighbouring solids. In rev-vdW-DF2's tests of this slab with Cl, CO and an adatom, a finer k-mesh than the energies' moved an energy of adsorption by up to 0.02 eV (2.5%), a wider cell (where the site was the same) by 0.009 eV (1.1%), and more held layers by 0.01 eV (1.2%), where the percentages are of those energies' mean size.", "method": "Plane-wave PAW DFT in our DFT code. rev-vdW-DF2 made the structures and vibrations, from starts that learned potentials proposed, and r²SCAN+rVV10, optB88-vdW and RPBE are single points on those structures. optB88-vdW is close kin to rev-vdW-DF2, so their agreement shows little. RPBE has no dispersion, so it binds large fragments too weakly, to the slab and to each other. A star marks what is adsorbed. Energies are electronic, with no zero-point energy unless they say so. PET-MAD ran with D3 dispersion. The slab is Ni36Si72, with its lowest 54 atoms held, in a cell of 1.15 nm² by 30 Å, with a dipole correction. Its k-mesh is 2×2 shifted for structures and 3×3 shifted for energies, which are extrapolated from a Gaussian smearing of 0.2 eV. Each energy had a search for lower electronic states. rev-vdW-DF2's also tested for a magnet, and the other methods have spin only where it found one. In a bond or a structure the slab's atoms are marked (s) and the layer's (l), and z is from the slab's highest atom under the layer alone. Atoms count as bonded within 1.22 times the sum of their covalent radii plus 0.1 Å, and hollows of different stacking aren't told apart. Wavenumbers are with the slab held still, so by the reduced mass the stretch of a bond to one of its atoms is too low, by up to about half where that atom is much the lighter. The layer is held still too, so the stretch of a heavy atom's bond to one of its light atoms can be several times too low. The layer serves as the surface. Its atoms stay near their places in the lowest arrangement found in which all touch the slab, and none of the slab's moves by over about 1.8 Å. Each energy is taken against that layer alone. Whatever the equation names is added to the whole layer. Whether such a layer would form, or last at a process's temperature, isn't tested here. Each reactant and product is at its lowest found, in a cell of its own with the whole layer. But SiH2I2* was sought by landing the free molecule, so a lower form may lie behind a barrier. A path may pass through such a form, and the values still count from the given one.", "the_layer_alone_in_rev-vdW-DF2": {"copies_by_their_bonds": {"Si to 1 Ni and 3 Si": 9, "Si to 1 Si": 9}, "contacts_of_bonding_length_between_copies": {"Si–Si": 27}}, "search": "The learned potential PET-MAD began 18 scans and 40 guesses with the bonds half made, and refined the lowest. DFT tried 2 of its lowest paths, and a lower one may exist. Moves between sites are taken to be faster than the step.", "known_errors": ["Against 15 barriers of small molecules on Ru, Rh, Ir and NiAl, derived from measurements (three are those of functionals that match molecular beams, one of them RPBE), the mean absolute error was 0.41 eV (46% of the mean size) in rev-vdW-DF2, 0.50 (55%) in r²SCAN+rVV10, 0.35 (39%) in optB88-vdW and 0.16 (18%) in RPBE. On average rev-vdW-DF2 put the 7 from the gas 0.56 eV (77%) too low, the 5 splittings on the surface 0.29 eV (31%) too low and the 3 recombinations 0.28 eV (22%) too high. In rev-vdW-DF2, 29 differences between them of over 0.2 eV (0.87 on average) were 58% off, and 86% had the right sign. So rev-vdW-DF2 missed our pass mark (0.2 eV and 25%, with differences under 50% off and 85% right in sign). RPBE met it. Trends between faces are barely tested. No measured case had a halogen, a precursor or a large ligand, or was on Mo or a silicide.", "That check is of clean faces. Among spectators only two values were checked, water's binding among O on Ru and CO's barrier to burning among O on Rh (with 0.44 of a layer, against the measured 0.5), and the mean absolute error was 0.18 eV (20% of the mean size) in rev-vdW-DF2, 0.33 (37%) in r²SCAN+rVV10, 0.18 (21%) in optB88-vdW and 0.27 (30%) in RPBE. These are too few for a pass.", "A lower arrangement may exist. A fragment that is no step's reactant has seldom had such a start.", "Of 161 random states and tops on covered faces, a search twice as long from another seed found one lower by over 0.1 eV for 29 (18%), by 1.12 eV at most, and only a higher one for 25. It found one for 1 of the 2 that had none.", "In 14 random cases with no spin in the narrower cells, VASP's r²SCAN+rVV10 gave the saddles' heights over their two ends within 0.008 eV of this program's on average (1.0% of their mean size), and 0.04 eV at worst."], "outcome": "The top is a saddle that was converged on DFT's forces, with a negative curvature along its mode. DFT relaxations from its two sides gave the structures before and after it. Those could stop at 0.05 eV/Å, so either may be a shelf and no true minimum.", "top_above_the_reactants_eV": {"covered": {"rev-vdW-DF2": 0.37, "r²SCAN+rVV10": 0.41, "optB88-vdW": 0.41, "RPBE": 0.57, "range": "0.20 eV, 45% of their mean size (0.04 eV without RPBE)"}, "clean": {"rev-vdW-DF2": 0.24, "r²SCAN+rVV10": 0.31, "optB88-vdW": 0.26, "RPBE": 0.41}}, "top_above_the_free_molecule_eV": {"covered": {"rev-vdW-DF2": -0.12, "r²SCAN+rVV10": -0.09, "optB88-vdW": -0.18, "RPBE": 0.85, "range": "1.03 eV, 332% of their mean size (0.09 eV without RPBE)", "signs": "differ, but only by RPBE's"}, "clean": {"rev-vdW-DF2": -0.3, "r²SCAN+rVV10": -0.24, "optB88-vdW": -0.39, "RPBE": 0.67}}, "top_above_the_products_eV": {"covered": {"rev-vdW-DF2": 1.64, "r²SCAN+rVV10": 1.8, "optB88-vdW": 1.86, "RPBE": 1.72, "range": "0.22 eV, 13% of their mean size (0.22 eV without RPBE)"}, "clean": {"rev-vdW-DF2": 1.31, "r²SCAN+rVV10": 1.54, "optB88-vdW": 1.33, "RPBE": 1.4}}, "reaction_energy_eV": {"covered": {"rev-vdW-DF2": -1.27, "r²SCAN+rVV10": -1.39, "optB88-vdW": -1.45, "RPBE": -1.15, "range": "0.30 eV, 23% of their mean size (0.18 eV without RPBE)", "signs": "agree"}, "clean": {"rev-vdW-DF2": -1.08, "r²SCAN+rVV10": -1.23, "optB88-vdW": -1.07, "RPBE": -0.99}}, "rise_of_the_top_from_the_clean_face_eV": {"rev-vdW-DF2": 0.18, "r²SCAN+rVV10": 0.14, "optB88-vdW": 0.21, "RPBE": 0.18, "range": "0.07 eV, 39% of their mean size (0.07 eV without RPBE)", "signs": "agree"}, "rates": {"about": "By transition-state theory, at kT/h over the highest in free energy of the top and the two sides, with no tunnelling, diffusion or count of equivalent paths. Where two fragments meet, a constant is per site, and is to be multiplied by both coverages. The adsorbate's atoms vibrate harmonically on a rigid slab, with imaginary modes and those under 50 cm⁻¹ raised to that, which understates the entropy of what is loosely bound. They leave out the layer's own vibrations and the entropy of its arrangements.", "°C": [200, 300, 400], "forward": {"rev-vdW-DF2_zero_point_change_to_the_top_eV": -0.02, "rev-vdW-DF2_prefactor_over_the_top_at_300_°C_per_s": "2.4e+12", "log10_rate_constant_per_s": {"rev-vdW-DF2": [8.7, 9.4, 9.8], "r²SCAN+rVV10": [8.2, 9.0, 9.5], "optB88-vdW": [8.3, 9.0, 9.5], "RPBE": [6.6, 7.6, 8.3], "range": [2.1, 1.8, 1.5], "range_without_RPBE": [0.5, 0.4, 0.3]}}, "backward": {"rev-vdW-DF2_zero_point_change_to_the_top_eV": -0.02, "rev-vdW-DF2_prefactor_over_the_top_at_300_°C_per_s": "3.1e+12", "log10_rate_constant_per_s": {"rev-vdW-DF2": [-4.8, -1.8, 0.4], "r²SCAN+rVV10": [-6.5, -3.2, -0.9], "optB88-vdW": [-7.2, -3.7, -1.3], "RPBE": [-5.6, -2.5, -0.2], "range": [2.4, 1.9, 1.7], "range_without_RPBE": [2.4, 1.9, 1.7]}}, "from_the_gas": {"about": "Of an ideal gas that is trapped at every collision, and then either leaves or takes this step, on 15 sites a nm².", "collisions_per_site_and_s_at_10_Pa": [4800.0, 4400.0, 4000.0], "log10_chance_per_collision": {"rev-vdW-DF2": [-3.4, -3.4, -3.4], "r²SCAN+rVV10": [-3.7, -3.7, -3.7], "optB88-vdW": [-2.8, -2.9, -3.0], "RPBE": [-13.8, -12.0, -10.7], "range": [11.0, 9.1, 7.7], "range_without_RPBE": [0.9, 0.8, 0.7]}}}, "in_rev-vdW-DF2": {"apart": {"SiH2I2*": "no bond to the slab", "I*": "I to 1 Si", "SiH2I*": "Si to 1 Si"}, "along_the_path": {"before": {"eV_against_the_top_on_the_structures_mesh": -0.36, "parting_Si2–I5_Å": 2.46, "bonded": "no bond to the slab"}, "top": {"eV_against_the_top_on_the_structures_mesh": 0.0, "parting_Si2–I5_Å": 2.56, "bonded": "Si to 1 Si"}, "after": {"eV_against_the_top_on_the_structures_mesh": -1.07, "parting_Si2–I5_Å": 3.96, "bonded": "Si to 1 Si; I to 1 Si"}}, "at_the_top": {"bonds_to_the_slab_Å": {"Si2–Si(l)": [2.77]}, "own_bonds_Å": {"I1–Si2": 2.54, "Si2–H3": 1.5, "Si2–H4": 1.5, "Si2–I5": 2.56}, "bader_charge_e": -0.14, "bader_charges_e": {"I1": -0.43, "Si2": 1.96, "H3": -0.63, "H4": -0.62, "I5": -0.42}, "work_function_eV": {"the_layer_alone": 4.77, "with_it": 4.86}, "wavenumbers_cm-1": "89i 9 18 29 41 59 68 240 284 440 528 777 930 2074 2109", "structure_Å": "I1 0.00 0.00 5.44; Si2 -0.02 -2.54 5.44; H3 -0.16 -2.65 6.93; H4 -1.27 -3.20 4.92; I5 2.10 -3.97 5.39; Si(l) 0.37 -2.29 2.71"}}, "notes": ["SiH2I2* is taken as it lands from the gas, with no full bond from its Si to the slab. A form with one may be much lower, and may be the one in which it lands on another face.", "In RPBE the reactant lies above the free molecule at this structure, so barriers and rates from that state mean little there."], "doubts": ["Some of these results are doubtful; see the notes after them."], "notes_on_the_results": {"doubts": ["SiH2I* moves an atom of the slab or the layer by 1.36 Å, so it doesn't simply lie on the face as that was cut."]}, "run_times": ["a search for a fragment's layers with the learned potential PET-MAD (129 atoms): 3,088 s on 16 vCPUs (AMD EPYC).", "anneals by molecular dynamics, and relaxations with a learned potential, and not DFT (126 atoms): 99 s on one shared H100.", "relaxations with a learned potential, and not DFT (126 atoms): 1 s on one shared H100.", "rev-vdW-DF2 relaxation of a slab in our DFT code (126 atoms): 89 s on 16 vCPUs (AMD EPYC).", "rev-vdW-DF2 single point on a slab in our DFT code, with a search for lower electronic states, 4 runs (126 to 131 atoms): 62 to 547 s each on 16 vCPUs (AMD EPYC, Intel Xeon).", "a search for a fragment's poses with the learned potential PET-MAD (131 atoms): 773 s on 16 vCPUs (AMD EPYC).", "a search for a step's saddles with the learned potential PET-MAD (131 atoms): 1,607 s on 16 vCPUs (Intel Xeon).", "rev-vdW-DF2 search for a saddle and its ends in our DFT code, with the learned potential PET-MAD choosing the steps (131 atoms): 854 s on 16 vCPUs (AMD EPYC).", "r²SCAN+rVV10 single point on a slab in our DFT code, with a search for lower electronic states, 2 runs (126 to 131 atoms): 368 to 443 s each on 16 vCPUs (Intel Xeon).", "optB88-vdW single point on a slab in our DFT code, with a search for lower electronic states, 2 runs (126 to 131 atoms): 54 to 143 s each on 16 vCPUs (AMD EPYC, Intel Xeon).", "RPBE single point on a slab in our DFT code, with a search for lower electronic states, 2 runs (126 to 131 atoms): 53 to 191 s each on 16 vCPUs (AMD EPYC, Intel Xeon).", "rev-vdW-DF2 force constants of an adsorbate by finite differences in our DFT code (131 atoms): 1,034 s on 16 vCPUs (Intel Xeon)."]}